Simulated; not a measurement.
{"formula": "MoFe2Ni", "space_group": "P4/mmm", "property": "magnetic ground state among collinear orders", "method": {"name": "r²SCAN", "program": "dft", "known_error": "On metals of V to Ni other than oxides and halides in our tests, it told rightly whether a magnet has a net moment or is an antiferromagnet in 82 of 96, made strong magnets' net moments 14% too large on average, and gave moments to 13 of 22 that have no magnetic order. Its competing phases and elements may have used any of our builds. Put on one zero, their energies agreed within 0.13 meV per atom in nine of ten, but about one magnetic run in fifty ended in another state."}, "notes": ["The moments are spins alone, and a site's is that within a sphere whose radius is about 0.4 of its atom's shortest bond.", "Moments that are too large can reverse the polarisation's sign, as they do in iron.", "r²SCAN puts the magnetic metals Cr, Fe and Co too low in energy beside many of their compounds, so one that has been made can seem unstable, most of all where that element is among its competing phases.", "In our tests r²SCAN made most magnetic metals' net moments too large, a few by over half. A weak moment can be several times too large, and even a large one may not be real."], "caution": "Some of these results are doubtful; see the notes after them.", "structure": {"cell": {"a": 3.596, "c": 3.697}, "sites": [["Mo", "1a", 0, 0, 0], ["Fe", "2e", 0, 0.5, 0.5], ["Ni", "1c", 0.5, 0.5, 0]], "relaxed_in": "r²SCAN", "starting_structure": "a calculated one from the Alexandria database"}, "values": {"magnetic_order": "ferrimagnetic", "kind_of_order_is_decided_in_this_method": true, "net_moment_μB_per_formula_unit": 2.18, "magnetisation_T": 0.53, "site_moments_μB": {"Mo": -0.86, "Fe": 1.96, "Ni": -0.46}, "spin_polarisation_at_fermi_level_percent": -20, "list_of_orders": [{"order": "the ground state's order (spins opposed in none of the Fe–Fe pairs at 2.54 Å, all of the Fe–Mo pairs at 2.58 Å and none of the Fe–Fe pairs at 3.70 Å)", "energy_meV_per_magnetic_atom": 0}, {"order": "spins opposed in none of the Fe–Fe pairs at 2.54 Å and all at 3.70 Å (no moment on Mo)", "energy_meV_per_magnetic_atom": 25}, {"order": "spins opposed in half of the Fe–Fe pairs at 2.54 Å and none at 3.70 Å (no moment on Mo)", "energy_meV_per_magnetic_atom": 38}, {"order": "spins opposed in all of the Fe–Fe pairs at 2.54 Å and none at 3.70 Å (no moment on Mo and 2.5 μB on Fe)", "energy_meV_per_magnetic_atom": 54}]}, "ground_state": {"method": "r²SCAN", "program": "dft", "energy_above_hull_meV_per_atom": 257}, "notes_on_the_results": {"notes": ["By their coarse meshes of k-points, the list's energies can be several meV off.", "The polarisation is averaged over about 0.1 eV, and is negative since it favours the minority spin.", "This is the lowest state found from 16 collinear starts. The list's distances and energies, per Fe, are from rougher runs with fewer k-points, on the structure relaxed from parallel spins. Some spins of a parallel start turned over by themselves, so there is no relaxed parallel state to compare with. The list leaves out further states, from +40 up."]}}